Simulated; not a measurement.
{"formula": "Y5Sb3", "space_group": "Pnma", "property": "Mössbauer parameters", "of": {"nucleus": "121Sb"}, "method": {"name": "r²SCAN+rVV10", "program": "dft", "known_error": "In our tests its isomer shifts missed 16 measured ones by 0.5 mm/s on average, and its quadrupole couplings missed 83 measured ones of various elements, three of them Sb's, by 10% in the median."}, "notes": ["The parameters are for atoms at rest. Velocities are for the γ ray of 37.13 keV. The coupling is eQVzz, for the ground level's tabulated quadrupole moment Q of −543 mb (Stone, IAEA, INDC(NDS)-0833, 2021). A site's number counts its element's sites in the structure's order.", "The hyperfine field rests on the calculated magnetic order, leaves out its orbital and dipolar parts, and isn't given as a value. At Sb in Pd₂MnSb it was 15% too large (Phys. Rev. C 13, OSTI 7362589).", "The isomer shift is against InSb, from the density at the nucleus by a straight line that is fitted to the measured shifts of 16 sites. In our tests that line put InSb itself at +0.47 mm/s, and not at zero. How well it ranks similar crystals hasn't been tested.", "Spin–orbit coupling is left out, which can move the gradients at and beside Sb. In our tests it moved some heavy elements' by next to nothing, and Bi's in Bi₂Se₃ by over half.", "The gradients are those of the magnetic state, whose order, uneven filling of the orbitals or slight distortion can give a site a gradient or an asymmetry that the structure's symmetry forbids."], "caution": "The crystal's structure or ground state is in some doubt; see the notes after the results.", "values": {"sites": {"Sb1": {"isomer_shift_mm_per_s": 1.74, "quadrupole_coupling_mm_per_s": -3.19, "Vzz_1e21_V_per_m2": 7.29, "asymmetry": 0.37, "Vzz_axis": "at 82° to its shortest bond (to Y)", "contact_hyperfine_field_T": null}, "Sb2": {"isomer_shift_mm_per_s": 1.78, "quadrupole_coupling_mm_per_s": -2.02, "Vzz_1e21_V_per_m2": 4.6, "asymmetry": 0.79, "Vzz_axis": "at 90° to its shortest bond (to Y)", "contact_hyperfine_field_T": null}}, "mean_isomer_shift_mm_per_s": 1.76}, "structure": {"cell": {"a": 11.915, "b": 9.253, "c": 8.119}, "sites": [["Y", "4c", 0.0039, 0.25, 0.0265], ["Y", "4c", 0.2262, 0.25, 0.3286], ["Y", "4c", 0.2921, 0.25, 0.8443], ["Y", "8d", 0.0679, 0.0569, 0.6903], ["Sb", "4c", 0.4768, 0.25, 0.093], ["Sb", "8d", 0.1738, 0.5083, 0.0632]], "relaxed_in": "r²SCAN+rVV10", "starting_structure": "a calculated one from the Materials Cloud three-dimensional crystals database, as copied in the data set Massive Atomic Diversity"}, "ground_state": {"method": "r²SCAN+rVV10", "program": "dft", "energy_above_hull_meV_per_atom": 11, "magnetic_order": "ferromagnetic", "kind_of_order_is_decided_in_this_method": false}, "notes_on_the_results": {"notes": ["At Sb1 the calculation gives a contact hyperfine field of −2.6 T, counted as positive along the crystal's net spin moment.", "At Sb2 the calculation gives a contact hyperfine field of −1.9 T, counted as positive along the crystal's net spin moment.", "By Löwdin's projections, Sb1's valence shell holds 1.47 s and 3.90 p electrons, of which the p orbital along the axis of Vzz holds 1.28 electrons, and the two across it 1.31 each on average; Sb2's valence shell holds 1.50 s and 3.91 p electrons, of which the p orbital along the axis of Vzz holds 1.29 electrons, and the two across it 1.31 each on average. These counts move charge from anions to cations, so they compare only between sites with like neighbours, and to about 0.03 electron. In our tests an imbalance of under 0.2 electron followed the gradient poorly. In a few test crystals an s electron was worth about −19 mm/s of shift, and a p electron +1.", "The remaining notes are on the crystal's structure and ground state.", "The crystal lies 11 meV per atom above another structure of this formula, one from the Materials Project in space group P6_3/mcm.", "The magnetic order is undecided, since the lowest states are too close to rank with confidence. DFT often gives a metal weak moments that the real one lacks, so this one's may not be real."]}, "run_times": {"this_property": ["r²SCAN+rVV10 single point with electric field gradients, 2 runs (32 atoms, spin-polarised): 2.5 min (72 k-points) and 8.0 min (120 k-points) on 16 vCPUs (Intel Xeon).", "r²SCAN+rVV10 single point (32 atoms, 96 k-points, spin-polarised): 4.7 min on 16 vCPUs (Intel Xeon).", "Together these used 4.0 vCPU-hours."]}}